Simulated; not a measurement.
{"title": "PH₃(g) → PH₂* + H*, at the two atoms of one dimer (bare Ge and bare Ge) on otherwise H-covered Ge(001)-2×1", "sort": "dissociative adsorption", "process": "epitaxy on Ge from the vapour, or its doping, pretreatment or contamination", "equation": "PH₃(g) → PH₂* + H*", "surface": "H-covered Ge(001)-2×1: rows of dimers, eight to a cell. Each dangling bond bears H, except at the reacting site. The site is the two atoms of one dimer (Ge and Ge), which are bare. What it costs to uncover a site isn't counted. In the equation, * marks a group on the surface.", "molecules": ["phosphine"], "series": [{"series": "dissociative adsorption, as the crystal changes (reaction: PH₃(g) → PH₂* + H*; face: (001)-2×1; cover of the other sites: H; site: the two atoms of one dimer)", "what_changes": "the crystal", "here": "Ge, at the two atoms of one dimer (bare Ge and bare Ge)"}, {"series": "dissociative adsorption, as the reaction changes (crystal: Ge; face: (001)-2×1; cover of the other sites: H; at the two atoms of one dimer (bare Ge and bare Ge))", "what_changes": "the reaction", "here": "PH₃(g) → PH₂* + H*"}, {"series": "dissociative adsorption, as the cover of the other sites changes (reaction: PH₃(g) → PH₂* + H*; crystal: Ge; face: (001)-2×1; at the two atoms of one dimer (bare Ge and bare Ge))", "what_changes": "the cover of the other sites", "here": "H"}, {"series": "dissociative adsorption, as the face changes (reaction: PH₃(g) → PH₂* + H*; crystal: Ge; cover of the other sites: H)", "what_changes": "the face", "here": "(001)-2×1, at the two atoms of one dimer (bare Ge and bare Ge)"}, {"series": "dissociative adsorption, as the site's atoms change (reaction: PH₃(g) → PH₂* + H*; crystal: Ge; face: (001)-2×1; cover of the other sites: H; site: the two atoms of one dimer)", "what_changes": "the site's atoms", "here": "at the two atoms of one dimer (bare Ge and bare Ge)"}], "method": {"slab": "The slab has 7 atomic layers, and was built at the bulk's r²SCAN+rVV10 lattice constants. Its lowest two layers are held, as is the underside's ending of H. The top's reconstruction and cover were chosen, and weren't tested against others. For this record DFT relaxed all but the 64 held atoms of the slab's 158 (Ge₁₁₂H₄₆), in a periodic cell of 16.00 by 16.00 Å at 90° (2.56 nm²) that is 25 Å high.", "dft": "Plane-wave PAW DFT in our DFT code, with a cutoff of 510 eV (around which the plane waves fade out), the single k-point (0.25, 0.25), Gaussian smearing of 0.02 eV and a dipole correction. Each gas is one molecule in a box, at the same cutoff. Structures were converged on r²SCAN+rVV10's own forces, to 0.03 eV/Å unless a doubt says otherwise, by our optimiser, in which a learned potential only chooses the next point. Each energy is then a single point with a search for lower electronic states, magnetic ones included. The values in HSE06-D3(BJ), rev-vdW-DF2 and RPBE are such single points on r²SCAN+rVV10's structures, and not those methods' own minima or saddles. RPBE has no dispersion term, so can put a state that dispersion binds, as it does a large adsorbed molecule, far too high.", "search": "Paths were searched with the potential PET-MAD (PET-MAD-S 1.6, learned from r²SCAN without spin), with D3(BJ) added. From 2 choices of reacting atoms it relaxed 112 poses with the bonds half made, tried to climb from 16 of them to saddles, and drove the bonds from 10 other starts, and found 24 paths, repeats included. 3 of the lowest paths were then tried in DFT. The record gives one that runs downhill from the gas if there is one, and otherwise the lowest, preferring those without side reactions. Each saddle has a negative curvature in DFT, and was followed down on both sides. A lower path, or another reaction altogether, may exist. Any barrier between the gas and the path's start wasn't searched for in DFT.", "clusters": "A value “on a cluster” is the slab's in HSE06-D3(BJ), plus the named method's less HSE06-D3(BJ)'s on H15Ge9P, which is cut from each structure around the reacting atoms, with H on its 12 cut bonds. A gas is its own cluster. Those runs are our DFT code's, all-electron and scalar-relativistic, with the functionals in x2c-TZVPPall with added diffuse functions, and with no counterpoise correction. Whatever the cluster leaves out, such as most of a molecule's binding by dispersion, stays the hybrid's. As a test of the cut, the change from r²SCAN+rVV10 to HSE06-D3(BJ) in the barrier differs by 0.04 eV between cluster and slab, or 6% of that value.", "zero_point_terms": "They are harmonic, from the vibrations of 10 atoms at and around the reacting bonds, with all the others held. Each is for r²SCAN+rVV10's own states, and needn't suit a method whose value is between others.", "warnings": "The optimiser's points go through the program's interface for dynamics, which can warn of a trajectory's energy whenever the search jumps to an unrelated structure. A real change of electronic state at a given structure shows against its single point, and is then listed as a doubt."}, "known_errors": ["This sort of step missed our check against measurements. Against 3 measured activation energies of hydrides' and HCl's sticking on Si(001) and Ge(001), with zero-point terms added and the lowest of our mechanisms for each, r²SCAN+rVV10 was off by 0.33 eV on average (98% of their mean size), and too low in each. On the same structures the error was 0.26 eV (77%) in HSE06-D3(BJ), 0.21 eV (62%) in rev-vdW-DF2, 0.19 eV (57%) in RPBE. An apparent activation energy of sticking is only a rough measure of the saddle's energy from the gas.", "In 94 random steps of this kind, a second search with two to four times the tries found a path more than 0.1 eV lower, or one with no barrier, in 6, where barriers averaged 1.0 eV. Six slower ones hadn't ended, and neither search can find a mechanism that wasn't among its routes.", "On our structures, mostly of non-metals, VASP's single points repeated 133 of r²SCAN+rVV10's barriers to 0.008 eV on average (1% of their mean size), and 159 reaction energies to 0.012 eV (1%). A finer k-mesh moved such values by under 0.01 eV on average (under 1%), and by 0.17 eV at most.", "Energies are electronic ones, extrapolated to no smearing, with no zero-point, thermal or entropy terms and no spin–orbit coupling. They hold for this slab and coverage, and the slab's size wasn't varied for this case."], "reacting_bonds": {"site_and_mechanism": "PH₂ goes to a surface Ge atom and H to the other", "bonds_to_form": ["P159–Ge12", "H160–Ge11"], "bonds_to_break": ["P159–H160"]}, "outcome": "One saddle was found on the path.", "values": [{"quantity": "barrier", "definition": "The energy of the saddle less that of the path's start.", "eV": {"r²SCAN+rVV10": 0.76, "HSE06-D3(BJ)": 0.86, "rev-vdW-DF2": 0.83, "RPBE": 0.82, "ωB97M-V on a cluster": 1.12}, "agreement": "The slab's 3 methods with dispersion span 0.10 eV, or 13% of r²SCAN+rVV10's value.", "zero_point_term_to_add_eV": {"r²SCAN+rVV10": -0.11}}, {"quantity": "saddle's energy from the gas", "definition": "The energy of the saddle less that of the reactants apart. It's negative where the saddle lies below the gas's level.", "eV": {"r²SCAN+rVV10": -0.2, "HSE06-D3(BJ)": -0.21, "rev-vdW-DF2": 0.02, "RPBE": 0.4, "ωB97M-V on a cluster": 0.14}, "agreement": "The slab's 3 methods with dispersion lie on both sides of zero, and span 0.23 eV, or 115% of r²SCAN+rVV10's value. RPBE, without dispersion, has the opposite sign to r²SCAN+rVV10. ωB97M-V on a cluster has the opposite sign to r²SCAN+rVV10.", "zero_point_term_to_add_eV": {"r²SCAN+rVV10": -0.02}}, {"quantity": "reverse barrier", "definition": "The energy of the saddle less that of the path's end.", "eV": {"r²SCAN+rVV10": 1.53, "HSE06-D3(BJ)": 1.58, "rev-vdW-DF2": 1.36, "RPBE": 1.42, "ωB97M-V on a cluster": 1.93}, "agreement": "The slab's 3 methods with dispersion span 0.22 eV, or 14% of r²SCAN+rVV10's value.", "zero_point_term_to_add_eV": {"r²SCAN+rVV10": -0.06}}, {"quantity": "adsorption energy", "definition": "The energy of the path's start less that of the reactants apart. It's negative where the gas binds. In that state Ge12–P159 formed already, though none of the step's bonds has parted. Only places near the reacting sites were searched.", "eV": {"r²SCAN+rVV10": -0.96, "HSE06-D3(BJ)": -1.07, "rev-vdW-DF2": -0.81, "RPBE": -0.41, "ωB97M-V on a cluster": -0.98}, "agreement": "The slab's 3 methods with dispersion agree on the sign, and span 0.26 eV, or 27% of r²SCAN+rVV10's value. RPBE, without dispersion, has the same sign as r²SCAN+rVV10.", "zero_point_term_to_add_eV": {"r²SCAN+rVV10": 0.08}}, {"quantity": "reaction energy", "definition": "The energy of the path's end less that of the reactants apart. It's negative where the step releases energy. The product is the minimum in which this path ends, and may not be the lowest.", "eV": {"r²SCAN+rVV10": -1.73, "HSE06-D3(BJ)": -1.8, "rev-vdW-DF2": -1.35, "RPBE": -1.01, "ωB97M-V on a cluster": -1.79}, "agreement": "The slab's 3 methods with dispersion agree on the sign, and span 0.45 eV, or 26% of r²SCAN+rVV10's value. RPBE, without dispersion, has the same sign as r²SCAN+rVV10.", "zero_point_term_to_add_eV": {"r²SCAN+rVV10": 0.04}}], "rate_constants": {"about": "log₁₀ of rates in s⁻¹ over one saddle at one site, by harmonic transition-state theory. Each takes its method's energies, and r²SCAN+rVV10's quantum vibrations of the atoms that the zero-point terms cover, with those under 50 cm⁻¹ raised to that. The spread is that of the methods with dispersion. It isn't the whole error, since tunnelling, other paths, anharmonic motion and the other atoms' entropy are left out. None is given where a barrier is too low for the theory, or from a molecule that the method binds by under 3kT. They haven't been checked against measurements, and aren't rates of growth or etching.", "tables": [{"of": "From the gas over the saddle. It's for a free site and an ideal gas at 1 Torr, and holds while adsorbed molecules mostly desorb again. None is given where they would mostly fill the site.", "rates": [{"celsius": 300, "log10_per_second": {"r²SCAN+rVV10": 3.8, "HSE06-D3(BJ)": 3.9, "rev-vdW-DF2": 1.9, "RPBE": -1.5, "ωB97M-V on a cluster": 0.8}, "spread_in_decades": 3.1}, {"celsius": 400, "log10_per_second": {"r²SCAN+rVV10": 3.6, "HSE06-D3(BJ)": 3.7, "rev-vdW-DF2": 1.9, "RPBE": -1.0, "ωB97M-V on a cluster": 1.0}, "spread_in_decades": 2.7}, {"celsius": 500, "log10_per_second": {"r²SCAN+rVV10": 3.4, "HSE06-D3(BJ)": 3.5, "rev-vdW-DF2": 2.0, "RPBE": -0.5, "ωB97M-V on a cluster": 1.2}, "spread_in_decades": 2.3}]}, {"of": "From the path's start over the saddle. The molecule can desorb instead, so this doesn't rank gases by how readily they react.", "rates": [{"celsius": 300, "log10_per_second": {"r²SCAN+rVV10": 6.2, "HSE06-D3(BJ)": 5.4, "rev-vdW-DF2": 5.6, "RPBE": 5.7, "ωB97M-V on a cluster": 3.1}, "spread_in_decades": 3.1}, {"celsius": 400, "log10_per_second": {"r²SCAN+rVV10": 7.1, "HSE06-D3(BJ)": 6.4, "rev-vdW-DF2": 6.6, "RPBE": 6.7, "ωB97M-V on a cluster": 4.4}, "spread_in_decades": 2.7}, {"celsius": 500, "log10_per_second": {"r²SCAN+rVV10": 7.8, "HSE06-D3(BJ)": 7.1, "rev-vdW-DF2": 7.3, "RPBE": 7.4, "ωB97M-V on a cluster": 5.4}, "spread_in_decades": 2.4}]}, {"of": "Backwards from the path's end over the saddle.", "rates": [{"celsius": 300, "log10_per_second": {"r²SCAN+rVV10": -0.4, "HSE06-D3(BJ)": -0.9, "rev-vdW-DF2": 1.1, "RPBE": 0.6, "ωB97M-V on a cluster": -3.9}, "spread_in_decades": 5.0}, {"celsius": 400, "log10_per_second": {"r²SCAN+rVV10": 1.5, "HSE06-D3(BJ)": 1.1, "rev-vdW-DF2": 2.8, "RPBE": 2.4, "ωB97M-V on a cluster": -1.5}, "spread_in_decades": 4.3}, {"celsius": 500, "log10_per_second": {"r²SCAN+rVV10": 3.0, "HSE06-D3(BJ)": 2.6, "rev-vdW-DF2": 4.1, "RPBE": 3.7, "ωB97M-V on a cluster": 0.4}, "spread_in_decades": 3.7}]}]}, "states": {"about": "All of these are r²SCAN+rVV10's, unless a key names another method. An atom's number is its place in the cell, and a bonded neighbour is any atom within about 1.3 times the sum of the covalent radii, which at a saddle can be a mere contact. Energies count from the surface before the step, with any arriving gas far away. An imaginary wavenumber is from DFT's curvature along a direction that the optimiser's model gave, so its size is a lower limit. Stiff vibrations are the harmonic ones above 1300 cm⁻¹, of the atoms around the reacting bonds alone. Bader's charges are left out where their basins were doubtful, and on a slab with covalent bonds between like atoms, where their signs can mislead. Löwdin's are on another scale, and are too positive by the electrons that their orbitals miss, as their mean shows. A slab's gap and edges are those of the whole thin slab at its k-points, surface states and underside included, so they aren't the material's own. Those points omit Γ, so they can overstate even the slab's gap, and serve only to compare states. Where a molecule has no bound empty level, its LUMO is a state of its box. The dipole is the whole cell's, and is positive where its positive end is on top.", "in_order": [{"state": "the surface before the step", "is": "a minimum", "bonded_neighbours_Å": {"Ge11": "Ge23 2.43, Ge27 2.44, Ge12 2.50", "Ge12": "Ge11 2.50, Ge28 2.52, Ge24 2.52"}, "loewdin_charges_e": {"Ge11": 0.21, "Ge12": -0.1, "mean of all atoms": 0.03}, "gap_eV": {"r²SCAN+rVV10": 1.12, "HSE06-D3(BJ)": 1.5}, "band_edges_from_the_vacuum_eV": {"r²SCAN+rVV10": {"highest_filled": -5.08, "lowest_empty": -3.97}, "HSE06-D3(BJ)": {"highest_filled": -5.24, "lowest_empty": -3.74}}, "dipole_e_Å": 0.15}, {"state": "the arriving gas", "is": "a molecule of PH₃", "lengths_Å": {"P159–H160": 1.42}, "stiff_vibrations_per_cm": [2395, 2403, 2405], "bonded_neighbours_Å": {"P159": "H160 1.42, H161 1.42, H162 1.42", "H160": "P159 1.42"}, "loewdin_charges_e": {"P159": 0.06, "H160": 0.04, "mean of all atoms": 0.05}, "homo_lumo_gap_eV": {"r²SCAN+rVV10": 6.77, "HSE06-D3(BJ)": 6.92}}, {"state": "the path's start", "is": "a minimum", "energy_eV": -0.96, "lengths_Å": {"P159–Ge12": 2.39, "H160–Ge11": 4.35, "P159–H160": 1.41}, "stiff_vibrations_per_cm": [2425, 2447, 2456], "bonded_neighbours_Å": {"Ge11": "Ge23 2.53, Ge27 2.53, Ge12 2.58", "Ge12": "P159 2.39, Ge24 2.47, Ge28 2.47, Ge11 2.58", "P159": "H162 1.41, H160 1.41, H161 1.41, Ge12 2.39", "H160": "P159 1.41"}, "loewdin_charges_e": {"Ge11": -0.14, "Ge12": 0.04, "P159": 0.44, "H160": 0.07, "mean of all atoms": 0.03}, "gap_eV": {"r²SCAN+rVV10": 1.71, "HSE06-D3(BJ)": 2.09}, "dipole_e_Å": 0.63}, {"state": "the saddle", "is": "a saddle", "energy_eV": -0.2, "lengths_Å": {"P159–Ge12": 2.36, "H160–Ge11": 2.01, "P159–H160": 1.61}, "angles_deg": {"H160–P159–Ge12": 85, "P159–H160–Ge11": 120}, "imaginary_wavenumber_per_cm": 862, "stiff_vibrations_per_cm": [1350, 2288, 2453], "bonded_neighbours_Å": {"Ge11": "Ge23 2.48, Ge27 2.48, Ge12 2.54", "Ge12": "P159 2.36, Ge24 2.44, Ge28 2.44, Ge11 2.54", "P159": "H162 1.41, H161 1.43, H160 1.61, Ge12 2.36", "H160": "P159 1.61"}, "loewdin_charges_e": {"Ge11": -0.12, "Ge12": 0.04, "P159": 0.24, "H160": 0.06, "mean of all atoms": 0.03}, "gap_eV": {"r²SCAN+rVV10": 1.7, "HSE06-D3(BJ)": 2.08}, "dipole_e_Å": 0.47}, {"state": "the path's end", "is": "a minimum", "energy_eV": -1.73, "lengths_Å": {"P159–Ge12": 2.34, "H160–Ge11": 1.54, "P159–H160": 3.87}, "stiff_vibrations_per_cm": [2045, 2361, 2373], "bonded_neighbours_Å": {"Ge11": "H160 1.54, Ge27 2.45, Ge23 2.45, Ge12 2.50", "Ge12": "P159 2.34, Ge28 2.45, Ge24 2.45, Ge11 2.50", "P159": "H162 1.42, H161 1.42, Ge12 2.34", "H160": "Ge11 1.54"}, "loewdin_charges_e": {"Ge11": 0.09, "Ge12": 0.1, "P159": 0.01, "H160": -0.02, "mean of all atoms": 0.03}, "gap_eV": {"r²SCAN+rVV10": 1.78, "HSE06-D3(BJ)": 2.17}, "dipole_e_Å": 0.15}]}, "structures": {"about": "Positions in Å of the reacting groups and the atoms that hold them, with the vacuum along +z. The slab is periodic in its plane, so two bonded atoms may be printed a cell apart. The minima and saddles are r²SCAN+rVV10's.", "the path's start": "Ge11 8.54 8.00 15.78; Ge12 11.03 8.00 15.13; Ge23 8.13 6.12 14.14; Ge24 11.89 5.97 14.03; Ge27 8.13 9.88 14.14; Ge28 11.88 10.03 14.03; P159 12.27 8.00 17.17; H160 12.08 9.08 18.06; H161 13.68 8.00 17.05; H162 12.08 6.91 18.04", "the saddle": "Ge11 8.65 8.00 15.55; Ge12 11.15 8.00 15.14; Ge23 8.10 6.05 14.12; Ge24 11.91 5.95 14.06; Ge27 8.12 9.95 14.11; Ge28 11.90 10.05 14.05; P159 11.11 8.08 17.50; H160 9.53 8.33 17.33; H161 12.20 8.53 18.30; H162 11.05 6.73 17.91", "the path's end": "Ge11 8.76 8.00 15.33; Ge12 11.26 8.00 15.34; Ge23 8.12 6.00 14.07; Ge24 11.89 6.00 14.07; Ge27 8.12 10.00 14.07; Ge28 11.88 10.00 14.07; P159 12.02 8.15 17.55; H160 8.23 8.00 16.78; H161 13.36 7.83 17.20; H162 11.70 6.80 17.86"}, "run_times": ["relaxations with the learned potential PET-MAD and D3(BJ) (158 atoms): 27 s on 8 vCPUs (Intel Xeon).", "search for the step's paths with the learned potential PET-MAD and D3(BJ) (162 atoms): 4,589 s on 16 vCPUs (AMD EPYC).", "r²SCAN+rVV10 relaxation in our DFT code, with the learned potential PET-MAD choosing the steps, 4 runs (158 to 162 atoms): 154 to 390 s each on 16 vCPUs (AMD EPYC, Intel Xeon).", "r²SCAN+rVV10 single point in our DFT code, with a search for lower electronic states, 7 runs (158 to 162 atoms): 234 to 406 s each on 16 vCPUs (AMD EPYC, Intel Xeon).", "r²SCAN+rVV10 relaxation of a molecule in our DFT code, with the learned potential PET-MAD choosing the steps, 2 runs (4 atoms): 12 to 22 s each on 8 vCPUs (AMD EPYC).", "r²SCAN+rVV10 single point of a molecule in our DFT code, with a search for lower electronic states (4 atoms): 16 s on 8 vCPUs (AMD EPYC).", "r²SCAN+rVV10 search for saddles and their ends in our DFT code, with the learned potential PET-MAD choosing the steps (162 atoms): 2,323 s on 16 vCPUs (AMD EPYC).", "rev-vdW-DF2 single point of a molecule in our DFT code, with a search for lower electronic states (4 atoms): 9 s on 8 vCPUs (AMD EPYC).", "RPBE single point of a molecule in our DFT code, with a search for lower electronic states (4 atoms): 6 s on 8 vCPUs (AMD EPYC).", "HSE06-D3(BJ) single point of a molecule in our DFT code, with a search for lower electronic states (4 atoms): 10 s on 8 vCPUs (AMD EPYC).", "rev-vdW-DF2 single point in our DFT code, with a search for lower electronic states (158 atoms): 261 s on 16 vCPUs (AMD EPYC).", "RPBE single point in our DFT code, with a search for lower electronic states (158 atoms): 189 s on 16 vCPUs (AMD EPYC).", "HSE06-D3(BJ) single point in our DFT code, with a search for lower electronic states (158 atoms): 35 s on one H200.", "rev-vdW-DF2 single points on 3 structures in our DFT code, with a search for lower electronic states (162 atoms): 700 s on 16 vCPUs (AMD EPYC).", "RPBE single points on 3 structures in our DFT code, with a search for lower electronic states (162 atoms): 1,033 s on 16 vCPUs (Intel Xeon).", "HSE06-D3(BJ) single points on 3 structures in our DFT code, with a search for lower electronic states (162 atoms): 116 s on one H200.", "r²SCAN+rVV10 force constants by finite differences in our DFT code, 4 runs (158 to 162 atoms): 1,258 to 2,177 s each on 16 vCPUs (AMD EPYC).", "r²SCAN+rVV10 force constants by finite differences in our DFT code (4 atoms): 36 s on 8 vCPUs (AMD EPYC).", "single points of a molecule or a capped cluster in HSE06-D3(BJ), ωB97M-V, r²SCAN+rVV10, in a triple-zeta basis, in our DFT code, 2 runs (4 to 21 atoms): 3 to 43 s each on 8 vCPUs (AMD EPYC).", "single points of a molecule or a capped cluster in HSE06-D3(BJ), ωB97M-V, r²SCAN+rVV10, in a triple-zeta basis, in our DFT code, 3 runs (25 atoms): 38 to 60 s each on 16 vCPUs (AMD EPYC)."]}